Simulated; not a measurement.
{"formula": "TbCo4B4", "space_group": "P4_2/nmc", "property": "Bader charges", "method": {"name": "r²SCAN, with Bader's analysis of the density", "program": "our DFT code", "known_error": "In our tests on ten compounds of lanthanides with 4f in the core, our DFT code's charge on the lanthanide was 0.03 to 0.08 e higher than VASP's, and no other element's differed by more."}, "notes": ["A Bader charge is not an oxidation state: in a salt it's usually smaller, and in an alloy it also counts how the atoms share the space.", "Our own script averages the atoms' charges, and gives any maximum of the density on a bond between two like atoms of a non-metal or metalloid to those atoms.", "Electrons between the atoms, as in an electride, count as an atom's unless the density has a maximum there.", "The remaining notes are on the crystal's structure and ground state.", "A real form can lie above another if it is made at high pressure or temperature. DFT can also misrank two forms, as r²SCAN puts rutile above anatase, and hcp Co above bcc.", "Tb is calculated as trivalent, with its 4f electrons held in the core, so their moment and levels are left out. Its PAW file is pslibrary's, regenerated with an added f projector that was set by agreement with VASP.", "r²SCAN puts the magnetic metals Cr, Fe and Co too low in energy beside many of their compounds, so one that has been made can seem unstable, most of all where that element is among its competing phases.", "r²SCAN can give a metal moments that are too large, or that the real one lacks, and can choose the wrong order."], "caution": "The crystal's structure or ground state is in some doubt; see the notes after the results.", "values": {"mean_charges_e": {"Tb": 1.66, "Co": 0.02, "B": -0.43}, "mean_basin_volumes_Å3": {"Tb": 13.5, "Co": 10.1, "B": 8.1}}, "structure": {"origin_choice": 2, "cell": {"a": 4.998, "c": 6.935}, "sites": [["Tb", "2a", 0.75, 0.25, 0.75], ["Co", "8g", 0.25, 0.5045, 0.6158], ["B", "8g", 0.25, 0.0745, 0.9097]], "relaxed_in": "r²SCAN", "starting_structure": "a calculated one from the Materials Project"}, "ground_state": {"method": "r²SCAN", "program": "our DFT code", "energy_above_hull_meV_per_atom": 16, "magnetic_order_without_4f_moments": "antiferromagnetic", "kind_of_order_is_decided_in_this_method": false}, "notes_on_the_results": {"notes": ["The remaining notes are on the crystal's structure and ground state.", "The crystal lies 16 meV per atom above another structure of this formula, one built by analogy with a form of SmCo₄B₄, in space group P4_2/n.", "The magnetic order is undecided, since the lowest states are too close to rank with confidence.", "In its magnetic order, a distortion strains the crystal by up to 0.4% and shifts atoms by up to 0.04 Å, which is averaged out in the structure that is given."]}, "run_times": {"this_property": ["Our DFT code, r²SCAN single point with Bader charges (36 atoms, 250 k-points, spin-polarised): 2.2 min on 16 vCPUs (AMD EPYC)."]}}